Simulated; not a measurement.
{"material": "β-Al₀.₂₅Ga₁.₇₅O₃/β-Al₁.₂₅In₀.₅Ga₀.₂₅O₃ on β-Al₁.₂₅In₀.₅Ga₀.₂₅O₃(−201)", "family": "junctions of β-Ga₂O₃'s alloys", "design": {"substrate": "beta-Al1.25In0.5Ga0.25O3", "face": "-201", "first": "beta-Al0.25Ga1.75O3", "second": "beta-Al1.25In0.5Ga0.25O3"}, "junction": "β-Al₀.₂₅Ga₁.₇₅O₃/β-Al₁.₂₅In₀.₅Ga₀.₂₅O₃ on β-Al₁.₂₅In₀.₅Ga₀.₂₅O₃(−201)", "structure": "β-gallia", "substrate": "β-Al₁.₂₅In₀.₅Ga₀.₂₅O₃", "face": "(−201)", "method": {"program": "dft", "version": "0.2.0 for most permittivities and relaxations of superlattices", "settings": "PAW at 520 eV. Each layer is relaxed in r²SCAN as a strained bulk crystal. Its band edges are those of a dielectric-dependent hybrid, which is PBE0 with its share of exact exchange set once to the inverse of the layer's electronic permittivity in r²SCAN. r²SCAN adds the shifts from a finer k-mesh and from spin–orbit coupling. The potentials at the atoms of an r²SCAN superlattice line up the two layers, whose middles are held while the interfaces relax, and the barriers are the mean of its two interfaces'."}, "check_against_measurements": {"summary": "The barrier for electrons was compared with 10 measured junctions of β-(Al,Ga)₂O₃ on β-Ga₂O₃ (Bhuiyan et al., 2020, 2021 and 2023; Wakabayashi et al., 2018), each a valence offset from photoemission plus measured gaps, with up to 52% Al, which was rounded to eighths. Its mean error was 0.07 eV in a value and 0.12 eV in a change between two junctions, but nine of the ten come from one laboratory and are uncertain by 0.15 to 0.2 eV, and four are on (100), which isn't offered here since its calculated value depends by up to 0.2 eV on where the alloy's cell is cut. The barrier for holes, on which the type of alignment rests, failed its check, and the face's effect, alloys with In or more Al, other substrates and the gaps are unchecked.", "properties": {"barrier for electrons": {"bar": "met", "least_change_taken_as_resolved": "0.2 eV"}}, "failed": {"barrier for holes": "an error in a change of 0.133 eV, against a bar of 0.06 and 0.125 for predicting no change"}}, "warnings": "An alloy is one small ordered cell, the interfaces are undoped, and the atoms don't vibrate. Whether a layer could be grown, or would relax its strain, separate or take another structure, is untested.", "definitions": "The barrier for electrons is the second layer's conduction edge less the first's, and that for holes is the first's valence edge less the second's. Of the four methods, the last is the result, and the only one that the check against measurements speaks of. The substrate only sets the lattice in the plane. Strain is positive under tension, against a lattice that in an alloy is interpolated linearly between calculated ones.", "barriers_from_the_first_layer_into_the_second_eV": {"r²SCAN": {"electrons": 0.512, "holes": -0.286}, "HSE06": {"electrons": 0.424, "holes": -0.262}, "dielectric-dependent hybrid": {"electrons": 0.523, "holes": -0.053}, "that hybrid with spin–orbit coupling": {"electrons": 0.523, "holes": -0.052}}, "calculated_alignment": "between straddling and staggered, as one barrier is under 0.1 eV", "layers": [{"material": "β-Al₀.₂₅Ga₁.₇₅O₃", "is_an_ordered_model_of_an_alloy": true, "strains_along_the_cell_vectors_in_the_plane_percent": [1.66, 0.96], "principal_strains_in_the_plane_percent": [0.96, 1.66], "strain_along_the_growth_percent": -1.04, "mean_bonds_A": {"Al–O": 1.956, "Ga–O": 2.007, "Ga–O in tetrahedra": 1.85}, "electronic_permittivity_r2scan": 3.69, "share_of_exact_exchange": 0.271, "orbitals_of_the_edges_r2scan": {"valence": {"O 2p": 0.984, "Ga 3d": 0.011}, "conduction": {"O 2s": 0.311, "O 2p": 0.027, "Al 3s": 0.041, "Ga 4s": 0.612, "Ga 4p": 0.01}}, "gap_eV": {"r²SCAN": 3.042, "HSE06": 4.178, "dielectric-dependent hybrid": 5.118, "that hybrid with spin–orbit coupling": 5.119}, "structure_before_relaxing_A": {"symbols": ["O", "O", "O", "O", "O", "O", "O", "O", "O", "O", "O", "O", "Al", "Ga", "Ga", "Ga", "Ga", "Ga", "Ga", "Ga"], "cell": [[14.910985, 0.0, 0.0], [0.0, 3.052, 0.0], [3.385942, 0.0, 4.635017]], "positions": [[3.31435, 0.0, 1.005799], [10.769842, 1.526, 1.005799], [13.19558, 0.0, 1.019704], [5.740087, 1.526, 1.019704], [8.293123, 0.0, 1.22828], [15.748616, 1.526, 1.22828], [10.003804, 0.0, 3.406738], [2.548312, 1.526, 3.406738], [5.101348, 0.0, 3.615314], [12.55684, 1.526, 3.615314], [14.982577, 0.0, 3.629219], [7.527085, 1.526, 3.629219], [5.090051, 0.0, 0.02781], [12.545543, 1.526, 0.02781], [13.206877, 0.0, 4.607207], [5.751384, 1.526, 4.607207], [14.872584, 0.0, 1.784482], [7.417092, 1.526, 1.784482], [3.424343, 0.0, 2.850536], [10.879836, 1.526, 2.850536]]}, "structure_after_relaxing_A": {"symbols": ["O", "O", "O", "O", "O", "O", "O", "O", "O", "O", "O", "O", "Al", "Ga", "Ga", "Ga", "Ga", "Ga", "Ga", "Ga"], "cell": [[14.910985, 0.0, 0.0], [0.0, 3.052, 0.0], [3.455008, 0.0, 4.622805]], "positions": [[3.413838, -0.0, 0.989247], [10.781957, 1.526, 1.018457], [13.242358, -0.0, 1.002958], [5.754366, 1.526, 0.949817], [8.286591, 0.0, 1.216827], [15.798647, 1.526, 1.209008], [9.989411, 0.0, 3.44464], [2.612588, 1.526, 3.404364], [5.171932, -0.0, 3.606854], [12.558069, 1.526, 3.617824], [15.017505, 0.0, 3.620028], [7.60894, 1.526, 3.630542], [5.088772, 0.0, 0.012513], [12.543918, 1.526, 0.020996], [13.250457, 0.0, 4.611888], [5.85839, 1.526, 4.606562], [14.918029, -0.0, 1.755073], [7.407024, 1.526, 1.764094], [3.490598, -0.0, 2.857848], [10.866536, 1.526, 2.888515]]}}, {"material": "β-Al₁.₂₅In₀.₅Ga₀.₂₅O₃", "is_an_ordered_model_of_an_alloy": true, "strains_along_the_cell_vectors_in_the_plane_percent": [0.0, 0.0], "principal_strains_in_the_plane_percent": [-0.0, 0.0], "strain_along_the_growth_percent": 0.26, "mean_bonds_A": {"In–O": 2.137, "Al–O": 1.973, "Al–O in tetrahedra": 1.783, "Ga–O in tetrahedra": 1.824}, "electronic_permittivity_r2scan": 3.32, "share_of_exact_exchange": 0.301, "orbitals_of_the_edges_r2scan": {"valence": {"O 2p": 0.969, "Al 3p": 0.019}, "conduction": {"O 2s": 0.272, "O 2p": 0.116, "In 5s": 0.269, "In 5p": 0.021, "Al 3s": 0.171, "Al 3p": 0.009, "Ga 4s": 0.141}}, "gap_eV": {"r²SCAN": 3.268, "HSE06": 4.34, "dielectric-dependent hybrid": 5.588, "that hybrid with spin–orbit coupling": 5.589}, "structure_before_relaxing_A": {"symbols": ["O", "O", "O", "O", "O", "O", "O", "O", "O", "O", "O", "O", "In", "Al", "In", "Al", "Al", "Al", "Al", "Ga"], "cell": [[14.910985, 0.0, 0.0], [0.0, 3.052, 0.0], [3.428027, 0.0, 4.673569]], "positions": [[3.323482, 0.0, 1.014165], [10.778975, 1.526, 1.014165], [13.204838, 0.0, 1.028185], [5.749346, 1.526, 1.028185], [8.304276, 0.0, 1.238496], [15.759768, 1.526, 1.238496], [10.034736, 0.0, 3.435073], [2.579244, 1.526, 3.435073], [5.134173, 0.0, 3.645384], [12.589666, 1.526, 3.645384], [15.015529, 0.0, 3.659405], [7.560037, 1.526, 3.659405], [5.090303, 0.0, 0.028041], [12.545796, 1.526, 0.028041], [13.248709, 0.0, 4.645528], [5.793216, 1.526, 4.645528], [14.888787, 0.0, 1.799324], [7.433294, 1.526, 1.799324], [3.450225, 0.0, 2.874245], [10.905718, 1.526, 2.874245]]}, "structure_after_relaxing_A": {"symbols": ["O", "O", "O", "O", "O", "O", "O", "O", "O", "O", "O", "O", "In", "Al", "In", "Al", "Al", "Al", "Al", "Ga"], "cell": [[14.910985, 0.0, 0.0], [0.0, 3.052, 0.0], [3.456856, 0.0, 4.685647]], "positions": [[3.126755, 0.0, 1.108468], [11.070733, 1.526, 1.001926], [13.401462, -0.0, 0.90002], [5.794577, 1.526, 1.159229], [8.168546, 0.0, 1.376887], [15.710228, 1.526, 1.257693], [10.119675, -0.0, 3.342944], [2.660441, 1.526, 3.415926], [4.964763, 0.0, 3.773233], [12.658257, 1.526, 3.522263], [15.244, -0.0, 3.572921], [7.301443, 1.526, 3.64261], [4.990785, -0.0, 0.010569], [12.734263, 1.526, -0.047957], [13.363039, 0.0, 4.719857], [5.632019, 1.526, 4.708477], [14.962989, -0.0, 1.774624], [7.370699, 1.526, 1.864458], [3.399524, 0.0, 2.909567], [11.004213, 1.526, 2.842759]]}}], "superlattice": {"thicknesses_A": {"β-Al₀.₂₅Ga₁.₇₅O₃": 13.9, "β-Al₁.₂₅In₀.₅Ga₀.₂₅O₃": 14.1}, "atoms_held": [1, 4, 7, 10, 13, 16, 19, 22, 25, 28, 31, 34, 37, 40, 43, 46, 49, 52, 55, 58, 61, 64, 67, 70, 73, 76, 79, 82, 85, 88, 91, 94, 97, 100, 103, 106, 109, 112, 115, 118], "structure_before_relaxing_A": {"symbols": ["O", "O", "O", "O", "O", "O", "O", "O", "O", "O", "O", "O", "O", "O", "O", "O", "O", "O", "O", "O", "O", "O", "O", "O", "O", "O", "O", "O", "O", "O", "O", "O", "O", "O", "O", "O", "Al", "Al", "Al", "Ga", "Ga", "Ga", "Ga", "Ga", "Ga", "Ga", "Ga", "Ga", "Ga", "Ga", "Ga", "Ga", "Ga", "Ga", "Ga", "Ga", "Ga", "Ga", "Ga", "Ga", "O", "O", "O", "O", "O", "O", "O", "O", "O", "O", "O", "O", "O", "O", "O", "O", "O", "O", "O", "O", "O", "O", "O", "O", "O", "O", "O", "O", "O", "O", "O", "O", "O", "O", "O", "O", "In", "In", "In", "Al", "Al", "Al", "In", "In", "In", "Al", "Al", "Al", "Al", "Al", "Al", "Al", "Al", "Al", "Al", "Al", "Al", "Ga", "Ga", "Ga"], "cell": [[14.910985, 0.0, 0.0], [0.0, 3.052, 0.0], [5.824607, 0.0, 27.925356]], "positions": [[3.413838, 0.0, 0.989247], [6.868846, 0.0, 5.612052], [10.323854, 0.0, 10.234857], [10.781957, 1.526, 1.018457], [14.236965, 1.526, 5.641262], [2.780988, 1.526, 10.264067], [13.242358, 0.0, 1.002958], [1.786381, 0.0, 5.625763], [5.241389, 0.0, 10.248568], [5.754366, 1.526, 0.949817], [9.209374, 1.526, 5.572622], [12.664382, 1.526, 10.195427], [8.286591, 0.0, 1.216827], [11.741599, 0.0, 5.839632], [15.196607, 0.0, 10.462437], [0.887662, 1.526, 1.209008], [4.34267, 1.526, 5.831813], [7.797678, 1.526, 10.454618], [9.989411, 0.0, 3.44464], [13.444419, 0.0, 8.067445], [16.899427, 0.0, 12.69025], [2.612588, 1.526, 3.404364], [6.067596, 1.526, 8.027169], [9.522604, 1.526, 12.649974], [5.171932, 0.0, 3.606854], [8.62694, 0.0, 8.229659], [12.081948, 0.0, 12.852464], [12.558069, 1.526, 3.617824], [16.013077, 1.526, 8.240629], [4.5571, 1.526, 12.863434], [15.017505, 0.0, 3.620028], [3.561528, 0.0, 8.242833], [7.016536, 0.0, 12.865638], [7.60894, 1.526, 3.630542], [11.063948, 1.526, 8.253347], [14.518956, 1.526, 12.876152], [5.088772, 0.0, 0.012513], [8.54378, 0.0, 4.635318], [11.998788, 0.0, 9.258123], [12.543918, 1.526, 0.020996], [1.087941, 1.526, 4.643801], [4.542949, 1.526, 9.266606], [13.250457, 0.0, 4.611888], [16.705465, 0.0, 9.234693], [5.249488, 0.0, 13.857498], [5.85839, 1.526, 4.606562], [9.313398, 1.526, 9.229367], [12.768406, 1.526, 13.852172], [14.918029, 0.0, 1.755073], [3.462052, 0.0, 6.377878], [6.91706, 0.0, 11.000683], [7.407024, 1.526, 1.764094], [10.862032, 1.526, 6.386899], [14.31704, 1.526, 11.009704], [3.490598, 0.0, 2.857848], [6.945606, 0.0, 7.480653], [10.400614, 0.0, 12.103458], [10.866536, 1.526, 2.888515], [14.321544, 1.526, 7.51132], [2.865567, 1.526, 12.134125], [13.491779, 0.0, 14.976883], [16.948635, 0.0, 19.66253], [5.494506, 0.0, 24.348177], [6.524772, 1.526, 14.870341], [9.981628, 1.526, 19.555988], [13.438484, 1.526, 24.241635], [8.855501, 0.0, 14.768435], [12.312357, 0.0, 19.454082], [15.769213, 0.0, 24.139729], [16.159601, 1.526, 15.027644], [4.705472, 1.526, 19.713291], [8.162328, 1.526, 24.398938], [3.622585, 0.0, 15.245302], [7.079441, 0.0, 19.930949], [10.536297, 0.0, 24.616596], [11.164267, 1.526, 15.126108], [14.621123, 1.526, 19.811755], [18.077979, 1.526, 24.497402], [5.573714, 0.0, 17.211359], [9.03057, 0.0, 21.897006], [12.487426, 0.0, 26.582653], [13.025465, 1.526, 17.284341], [16.482321, 1.526, 21.969988], [19.939177, 1.526, 26.655635], [15.329787, 0.0, 17.641648], [18.786643, 0.0, 22.327295], [7.332514, 0.0, 27.012942], [8.112296, 1.526, 17.390678], [11.569152, 1.526, 22.076325], [15.026008, 1.526, 26.761972], [10.698039, 0.0, 17.441336], [14.154895, 0.0, 22.126983], [17.611751, 0.0, 26.81263], [17.666467, 1.526, 17.511025], [6.212338, 1.526, 22.196672], [9.669194, 1.526, 26.882319], [15.355809, 0.0, 13.878984], [3.90168, 0.0, 18.564631], [7.358536, 0.0, 23.250278], [8.188302, 1.526, 13.820458], [11.645158, 1.526, 18.506105], [15.102014, 1.526, 23.191752], [8.817078, 0.0, 18.588272], [12.273934, 0.0, 23.273919], [9.906183, 0.0, 0.03421], [15.997043, 1.526, 18.576892], [19.453899, 1.526, 23.262539], [2.175163, 1.526, 0.02283], [10.417028, 0.0, 15.643039], [13.873884, 0.0, 20.328686], [17.33074, 0.0, 25.014333], [17.735723, 1.526, 15.732873], [6.281594, 1.526, 20.41852], [9.73845, 1.526, 25.104167], [13.764548, 0.0, 16.777982], [17.221404, 0.0, 21.463629], [5.767275, 0.0, 26.149276], [6.458252, 1.526, 16.711174], [9.915108, 1.526, 21.396821], [13.371964, 1.526, 26.082468]]}, "structure_after_relaxing_A": {"symbols": ["O", "O", "O", "O", "O", "O", "O", "O", "O", "O", "O", "O", "O", "O", "O", "O", "O", "O", "O", "O", "O", "O", "O", "O", "O", "O", "O", "O", "O", "O", "O", "O", "O", "O", "O", "O", "Al", "Al", "Al", "Ga", "Ga", "Ga", "Ga", "Ga", "Ga", "Ga", "Ga", "Ga", "Ga", "Ga", "Ga", "Ga", "Ga", "Ga", "Ga", "Ga", "Ga", "Ga", "Ga", "Ga", "O", "O", "O", "O", "O", "O", "O", "O", "O", "O", "O", "O", "O", "O", "O", "O", "O", "O", "O", "O", "O", "O", "O", "O", "O", "O", "O", "O", "O", "O", "O", "O", "O", "O", "O", "O", "In", "In", "In", "Al", "Al", "Al", "In", "In", "In", "Al", "Al", "Al", "Al", "Al", "Al", "Al", "Al", "Al", "Al", "Al", "Al", "Ga", "Ga", "Ga"], "cell": [[14.910985, 0.0, 0.0], [0.0, 3.052, 0.0], [5.824607, 0.0, 27.925356]], "positions": [[3.303071, -0.0, 0.924144], [6.868846, 0.0, 5.612052], [10.313044, -0.0, 10.243915], [10.938634, 1.526, 1.063228], [14.236965, 1.526, 5.641262], [2.805579, 1.526, 10.215718], [13.330963, 0.0, 0.92592], [1.786381, 0.0, 5.625763], [5.238884, -0.0, 10.276845], [5.624948, 1.526, 0.911592], [9.209374, 1.526, 5.572622], [12.645326, 1.526, 10.179733], [8.09146, 0.0, 1.255808], [11.741599, 0.0, 5.839632], [15.203441, -0.0, 10.491316], [0.952322, 1.526, 1.192441], [4.34267, 1.526, 5.831813], [7.78156, 1.526, 10.43659], [9.982096, -0.0, 3.419984], [13.444419, 0.0, 8.067445], [17.1216, -0.0, 12.595475], [2.626155, 1.526, 3.404789], [6.067596, 1.526, 8.027169], [9.448341, 1.526, 12.64936], [5.167816, -0.0, 3.568816], [8.62694, 0.0, 8.229659], [11.969013, 0.0, 12.942695], [12.580612, 1.526, 3.636984], [16.013077, 1.526, 8.240629], [4.676901, 1.526, 12.903187], [15.029178, 0.0, 3.606788], [3.561528, 0.0, 8.242833], [7.113494, -0.0, 12.896102], [7.589085, 1.526, 3.651615], [11.063948, 1.526, 8.253347], [14.323991, 1.526, 12.847938], [4.964665, -0.0, -0.022943], [8.54378, 0.0, 4.635318], [11.982205, 0.0, 9.254366], [12.661485, 1.526, -0.077229], [1.087941, 1.526, 4.643801], [4.557497, 1.526, 9.252094], [13.271213, 0.0, 4.618324], [16.705465, 0.0, 9.234693], [5.346171, -0.0, 13.889891], [5.843371, 1.526, 4.609007], [9.313398, 1.526, 9.229367], [12.616323, 1.526, 13.965364], [14.979471, -0.0, 1.727501], [3.462052, 0.0, 6.377878], [6.930091, -0.0, 11.038873], [7.23397, 1.526, 1.81059], [10.862032, 1.526, 6.386899], [14.285202, 1.526, 10.987712], [3.471847, -0.0, 2.797451], [6.945606, 0.0, 7.480653], [10.333736, -0.0, 12.123816], [10.899917, 1.526, 2.923633], [14.321544, 1.526, 7.51132], [3.052111, 1.526, 12.056343], [13.579067, -0.0, 15.034589], [16.948635, 0.0, 19.66253], [5.498416, -0.0, 24.336939], [6.361748, 1.526, 14.846627], [9.981628, 1.526, 19.555988], [13.386468, 1.526, 24.307625], [8.762505, -0.0, 14.836963], [12.312357, 0.0, 19.454082], [15.755734, 0.0, 24.123415], [16.283611, 1.526, 15.038831], [4.705472, 1.526, 19.713291], [8.169904, 1.526, 24.422609], [3.800991, -0.0, 15.204582], [7.079441, 0.0, 19.930949], [10.52575, -0.0, 24.57147], [11.091245, 1.526, 15.152259], [14.621123, 1.526, 19.811755], [18.076875, 1.526, 24.500484], [5.607524, 0.0, 17.274334], [9.03057, 0.0, 21.897006], [12.259396, -0.0, 26.685102], [13.028435, 1.526, 17.294611], [16.482321, 1.526, 21.969988], [20.002318, 1.526, 26.643018], [15.348584, -0.0, 17.662935], [18.786643, 0.0, 22.327295], [7.427517, -0.0, 26.934205], [8.110017, 1.526, 17.36205], [11.569152, 1.526, 22.076325], [14.880189, 1.526, 26.760798], [10.694168, -0.0, 17.457478], [14.154895, 0.0, 22.126983], [17.520302, 0.0, 26.782163], [17.707552, 1.526, 17.477992], [6.212338, 1.526, 22.196672], [9.841641, 1.526, 26.894117], [15.455619, -0.0, 13.90458], [3.90168, 0.0, 18.564631], [7.375035, -0.0, 23.251795], [8.071524, 1.526, 13.908047], [11.645158, 1.526, 18.506105], [15.084675, 1.526, 23.198629], [8.797305, -0.0, 18.585171], [12.273934, 0.0, 23.273919], [9.818614, -0.0, 0.01569], [16.017505, 1.526, 18.579663], [19.453899, 1.526, 23.262539], [2.31533, 1.526, -0.084833], [10.34746, -0.0, 15.681068], [13.873884, 0.0, 20.328686], [17.310434, 0.0, 24.977583], [17.886762, 1.526, 15.689009], [6.281594, 1.526, 20.41852], [9.770356, 1.526, 25.105736], [13.786265, -0.0, 16.829442], [17.221404, 0.0, 21.463629], [5.828358, -0.0, 26.120193], [6.432798, 1.526, 16.692434], [9.915108, 1.526, 21.396821], [13.180914, 1.526, 26.170899]]}}, "run_times": ["r²SCAN relaxation of a strained layer in the DFT code, 2 runs (20 atoms): 30 to 60 s each on 16 vCPUs (AMD EPYC, Intel Xeon).", "r²SCAN bands and permittivity of a strained layer in the DFT code, 2 runs (20 atoms): 42 to 49 s each on 16 vCPUs (AMD EPYC).", "r²SCAN, HSE06, dielectric-dependent hybrid and spin–orbit levels of a strained layer in the DFT code, 2 runs (20 atoms): 47 to 50 s each on 16 vCPUs (AMD EPYC).", "r²SCAN relaxation of the superlattice (120 atoms): 64 s on 16 vCPUs (AMD EPYC)."]}